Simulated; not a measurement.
{"formula": "Ba8NiCu2", "space_group": "C2/m", "property": "orbital make-up of the electronic states", "method": {"name": "r²SCAN+rVV10, with Löwdin's projections of the states", "program": "our DFT code", "known_error": "In our tests on 61 crystals, our DFT code and VASP agreed within 0.05 eV on a centre and 1 point on a share nine times in ten, but another choice of orbitals often changes a share by 10 to 60% of itself, and typically moves a centre by 0.1 eV, or by 0.3 for an early metal's d and 0.7 for a metal's p."}, "notes": ["Our DFT code projects the states on free atoms' orbitals, made orthogonal by Löwdin's method, and our own script averages over energy, so counts and shares are approximate.", "A shell's centre is the mean energy of the middle 80% of its filled states, over all its element's atoms, and its marks are the means around their 10% and 90% points. Its count includes its share of the bonds, so a formally empty shell has one too.", "Energies are from the Fermi level, and states are counted down to −12 eV, or −17 for Ba 5p. A shell may have gaps between its marks, so its centre is a mean and needn't be a level. Weight in a distant band can pull a mark far out, and the centre too.", "Densities of states are of both spins, and are converged to about 5%, except beside narrow peaks and in dips. Those at the Fermi level are averaged over about 0.1 eV, so beside a steep edge they take in its tail.", "The rest of the states lies in shells that aren't named, such as most elements' outer s, or in no orbital, as between the atoms. Most metals' empty p shells aren't projected on, so their neighbours' counts and shares take in part of that weight.", "The empty d shell of Ba is projected on for the shares, and not for the counts.", "The d shell of Ba is wide enough to take in part of the neighbours' states, so its weight at the Fermi level can be too high.", "These states are calculated without spin–orbit coupling, which would split Ba 5p.", "The remaining notes are on the crystal's structure and ground state.", "r²SCAN+rVV10 can give a metal moments that are too large, or that the real one lacks, and can choose the wrong order."], "caution": "The crystal's structure or ground state is in some doubt; see the notes after the results.", "values": {"filled_shells": {"Ba 5p": {"electrons_per_atom": 6.0, "centre_eV": -14.46, "lower_mark_eV": -14.8, "upper_mark_eV": -14.2}, "Ni 3d": {"electrons_per_atom": 9.2, "centre_eV": -1.65, "lower_mark_eV": -1.7, "upper_mark_eV": -1.5}, "Cu 3d": {"electrons_per_atom": 9.9, "centre_eV": -2.92, "lower_mark_eV": -3.3, "upper_mark_eV": -2.5}}, "states_at_the_fermi_level_per_eV_per_atom": 0.73, "mean_states_per_eV_per_atom_in_ranges_from_the_fermi_level": {"−1.5 to 0 eV": 0.72, "−0.3 to 0 eV": 0.71, "0 to 0.3 eV": 1.13, "0 to 1.5 eV": 1.45}, "shares_at_the_fermi_level_percent": {"Ba 5d": 75, "Ni 3d": 2, "Cu 3d": 1, "the rest": 22}, "states_at_the_fermi_level_per_eV_per_atom_of_its_element": {"Ba 5d": 0.76, "Ni 3d": 0.15, "Cu 3d": 0.038}}, "structure": {"cell": {"a": 14.889, "b": 8.488, "c": 8.367, "beta": 91.42}, "sites": [["Ba", "4i", 0.198, 0, 0.8883], ["Ba", "4i", 0.2844, 0, 0.403], ["Ba", "8j", 0.0364, 0.2462, 0.2483], ["Ni", "2a", 0, 0, 0], ["Cu", "4i", 0.079, 0, 0.5402]], "relaxed_in": "r²SCAN+rVV10", "starting_structure": "a calculated one from the Alexandria database"}, "ground_state": {"method": "r²SCAN+rVV10", "program": "our DFT code", "energy_above_hull_meV_per_atom": 67, "magnetic_order": "ferromagnetic", "kind_of_order_is_decided_in_this_method": false}, "notes_on_the_results": {"notes": ["Within 1.5 eV of the Fermi level the density of states, per eV and atom and averaged over about 0.1 eV, is highest (1.72) at +1.15 eV. Within 1.5 eV of the Fermi level it is lowest (0.53) at −1.20 eV.", "The remaining notes are on the crystal's structure and ground state.", "The magnetic order is undecided, since no order with opposed spins was tried."]}, "run_times": {"this_property": ["Our DFT code, r²SCAN+rVV10 single point with density of states, 2 runs (11 atoms, 5×5×5 k-mesh, 648-point k-mesh for the density of states, spin-polarised): 8.2 to 8.9 min each on 16 vCPUs (AMD EPYC).", "Of these, the runs added for the analysis of the shells (methods run: r²SCAN+rVV10) used 2.2 vCPU-hours.", "Of these, the runs added for the analysis of the Fermi level (methods run: r²SCAN+rVV10) used 2.4 vCPU-hours.", "A calculation may also rest on runs that weren't added for it."]}}